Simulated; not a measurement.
{"formula": "Rb3Tl3MgBr8", "space_group": "R-3m", "property": "band gap", "method": {"name": "HSE06, without phonons or spin–orbit coupling, but for the values that name the coupling", "program": "dft", "known_error": "In our tests on ten halides of Tl or Pb, HSE06 without spin–orbit coupling missed the measured gap by 0.3 eV on average, either way."}, "notes": ["The change that spin–orbit coupling makes to the gap is from HSE06 made self-consistent with it.", "In our tests on five halides of Tl or Pb, HSE06's gap with the coupling was 0.4 to 1.0 eV narrower than the measured one.", "Coordinates of k are in the reciprocal axes of the conventional cell."], "values": {"band_gap_eV": 4.27, "gap_type": "direct", "valence_top_at": "zone-boundary point k = (0, 0, 1.5)", "conduction_bottom_at": "zone-boundary point k = (0, 0, 1.5)", "least_direct_gap_eV": 4.27, "band_gap_with_spin_orbit_eV": 3.99, "least_direct_gap_with_spin_orbit_eV": 3.99}, "structure": {"cell": {"a": 9.471, "c": 22.509}, "sites": [["Rb", "9d", 0.5, 0, 0.5], ["Tl", "9e", 0.5, 0, 0], ["Mg", "3b", 0, 0, 0.5], ["Br", "6c", 0, 0, 0.2522], ["Br", "18h", 0.1356, 0.8644, 0.57]], "relaxed_in": "r²SCAN+rVV10", "starting_structure": "a calculated one from the Alexandria database"}, "ground_state": {"method": "r²SCAN+rVV10", "program": "dft", "energy_above_hull_meV_per_atom": 52, "band_gap_eV": 3.77, "band_gap_with_spin_orbit_eV": 3.47, "magnetic_order": "none"}, "run_times": {"this_property": ["HSE06 single point with band energies, 2 runs (15 atoms): 21 s (9 k-points, bands at 1 k-point) and 25 s (2×2×2 k-mesh, bands at 2 k-points) on 16 vCPUs (Intel Xeon).", "HSE06+SOC single point with band energies (15 atoms, 9 k-points, bands at 1 k-point): 60 s on 32 vCPUs (Intel Xeon).", "Together these used 44 vCPU-minutes."]}}